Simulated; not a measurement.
{"formula": "C12H14Cl2N2Zn", "space_group": "C2/c", "property": "relaxed structure and formation energy", "method": {"name": "r²SCAN+rVV10", "program": "dft", "known_error": "On molecular and organic crystals with hydrogen in our tests, none with a Hubbard U, it put 14 formation energies 0.1 eV per atom below their measured enthalpies, and made volumes 5% too small, on average. Its competing phases and elements may have used any of our builds. Put on one zero, their energies agreed within 0.13 meV per atom in nine of ten, but about one magnetic run in fifty ended in another state."}, "notes": ["The hull is built from a list of measured and predicted phases of these elements, in the same method. Most of those were relaxed by a learned potential and then loosely by DFT, which in a few left the potential's cell as it was.", "The formation energy leaves out zero-point energy, which matters with so much hydrogen, and in our tests those of compounds rich in N–H bonds lay 0.06 to 0.19 eV per atom below their measured enthalpies.", "The cohesive energy is relative to free atoms, and not to free molecules.", "An organic compound can lie far above the hull and still keep, since its bonds change only over high barriers.", "The groups are judged by their atoms' distances, and leave out bonds to metals.", "A label such as H1 counts that element's sites, in the structure's order.", "The formation energy is relative to N₂ molecules, H₂ molecules, hcp Zn, graphite and Cl₂ molecules.", "Our list of phases has no other structure of this formula, so none was compared.", "In a crystal of molecules, the gap in r²SCAN+rVV10 was typically 35 to 45% narrower than by G₀W₀ in our tests."], "structure": {"cell": {"a": 25.267, "b": 4.708, "c": 11.412, "beta": 108.83}, "sites": [["N", "8f", 0.0589, 0.1961, 0.2084], ["H", "8f", 0.0444, 0.2465, 0.1162], ["H", "8f", 0.0629, 0.381, 0.2573], ["H", "8f", 0.086, 0.2013, 0.5727], ["H", "8f", 0.1465, 0.2705, 0.4109], ["H", "8f", 0.175, 0.4704, 0.6291], ["H", "8f", 0.2358, -0.004, 0.967], ["H", "8f", 0.2503, 0.3665, 0.8251], ["Zn", "4e", 0, 0.9587, 0.25], ["C", "8f", 0.1114, 0.0498, 0.2388], ["C", "8f", 0.1191, 0.1577, 0.6588], ["C", "8f", 0.1531, 0.1075, 0.3499], ["C", "8f", 0.1692, 0.3068, 0.6907], ["C", "8f", 0.2031, 0.0426, 0.8808], ["C", "8f", 0.2113, 0.2499, 0.8016], ["Cl", "8f", 0.0433, 0.3234, 0.912]], "relaxed_in": "r²SCAN+rVV10", "before_relaxation": {"source": "a measured one from the Crystallography Open Database", "space_group": "C2/c", "cell": {"a": 26.071, "b": 4.796, "c": 11.588, "beta": 108.82}, "sites": [["N", "8f", 0.0574, 0.1834, 0.21], ["H", "8f", 0.0471, 0.23, 0.135], ["H", "8f", 0.0617, 0.332, 0.254], ["H", "8f", 0.0901, 0.1934, 0.5877], ["H", "8f", 0.1432, 0.2323, 0.4009], ["H", "8f", 0.1721, 0.4253, 0.6376], ["H", "8f", 0.225, 0.0025, 0.9495], ["H", "8f", 0.2394, 0.3296, 0.8179], ["Zn", "4e", 0, 0.9448, 0.25], ["C", "8f", 0.1091, 0.0454, 0.2394], ["C", "8f", 0.1173, 0.1536, 0.6605], ["C", "8f", 0.1489, 0.1007, 0.3474], ["C", "8f", 0.1663, 0.2925, 0.6906], ["C", "8f", 0.1978, 0.0404, 0.8765], ["C", "8f", 0.2064, 0.2359, 0.7981], ["Cl", "8f", 0.0415, 0.3267, 0.9109]]}}, "values": {"formation_energy_eV_per_atom": -0.223, "energy_above_hull_meV_per_atom": 134, "cohesive_energy_eV_per_atom": 4.71, "band_gap_eV": 4.11, "gap_is_direct": false, "least_direct_gap_eV": 4.26, "density_g_per_cm3": 1.67, "volume_Å3_per_atom": 10.36, "magnetic_order": "none", "covalent_groups_of_non_metals_per_formula_unit": {"C6H7N": 2}, "dimensions_of_bonding": 0, "is_polar": false, "nearest_neighbours_Å": {"N–H": 1.02, "H–C": 1.08, "C–C": 1.39, "N–Zn": 2.04, "Zn–Cl": 2.25}, "neighbours": {"N": "2 H at 1.02 Å (108° apart), 1 C at 1.43 Å and 1 Zn at 2.04 Å (C–N–Zn 112°)", "H1 and H2": "1 N at 1.02 Å, facing 1 Cl at 2.35 to 2.42 Å (N–H···Cl 152 to 160°)", "H3, H4, H5, H6 and H7": "1 C at 1.08 to 1.09 Å", "Zn": "2 N at 2.04 Å (113° apart) and 2 Cl at 2.25 Å [ZnN₂Cl₂ tetrahedron]", "C1": "2 C at 1.39 Å and 1 N at 1.43 Å", "C2, C3, C4, C5 and C6": "1 H at 1.08 to 1.09 Å and 2 C at 1.39 Å (C–C–C 119 to 120°)", "Cl": "1 Zn at 2.25 Å"}, "lowest_mixture_of_other_formulas": [{"formula": "Zn(NH3)2Cl2", "space_group": "Ima2", "share_of_atoms": 0.355, "formation_energy_eV_per_atom": -0.771, "structure_is_by_analogy": true}, {"formula": "CH4", "space_group": "I-43m", "share_of_atoms": 0.323, "formation_energy_eV_per_atom": -0.258, "structure_is_from": "the Materials Project"}, {"formula": "C", "share_of_atoms": 0.323}], "energy_above_that_mixture_meV_per_atom": 134}, "measured": ["Measured at 296 K: a = 26.071 Å, b = 4.796 Å, c = 11.588 Å and β = 108.82° (Acta Crystallographica E, 2010; COD 2225855). The relaxed volume is 6.3% smaller. In the measured cell, the relaxed fractional coordinates put every atom but H within 0.14 Å of its measured place, and every H within 0.33 Å. A measured place of H is often rough, above all where it was found with X-rays, which hardly see H and put it too near the atom that it is bonded to."], "notes_on_the_results": {"notes": ["DFT reaches this structure both by itself and after a learned potential has taken the relaxation's first steps. No distortion of lower symmetry was looked for, except any that an order of spins or orbitals brings, so the crystal may be unstable against one.", "Its volume ends 6% smaller than in the measured structure from which it began. The calculation leaves out thermal and zero-point expansion.", "The strongest bonds, judged by their lengths, form separate ZnC₁₂N₂H₁₄Cl₂ groups, and the shortest contact between those is H–Cl at 2.35 Å. Between atoms other than H it is N–Cl at 3.33 Å.", "No moments survive from a start with parallel spins.", "The band gap is indirect, from a point near k = (0, 0.49, 0) to the zone-boundary point k = (1, 0, 0). The least direct gap lies at a point near k = (0, 0.42, 0). Here k is in the reciprocal axes of the conventional cell."]}, "run_times": {"relaxation_and_ground_state": ["The learned potential PET-MAD, first guess at the structure, which DFT may not use (62 atoms): 33 s on 4 vCPUs (AMD EPYC).", "r²SCAN+rVV10 single point, 2 runs (62 atoms, 15 k-points, spin-polarised): 11 s each on 16 vCPUs (AMD EPYC).", "r²SCAN+rVV10 relaxation, 4 runs (62 atoms): from 17 s (15 k-points, 7 steps) to 25 s (15 k-points, 12 steps) on 16 vCPUs (AMD EPYC), summing to 82 s.", "r²SCAN+rVV10 single point with band energies, 2 runs (62 atoms, 15 k-points): 18 s (bands at 49 k-points) and 23 s (bands at 55 k-points) on 16 vCPUs (AMD EPYC).", "Together these used 41 vCPU-minutes."]}}